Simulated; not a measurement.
{"formula": "C14H12Ag2N8S2", "space_group": "Aea2", "property": "point defect", "of": {"defect": "Si on N's site", "site": ["N", "8b", 0.0396, 0.4782, 0.0889]}, "method": {"name": "r²SCAN+rVV10 supercell at one k-point, searched from several starting structures in PBEsol, corrected for its size, and set against HSE06's band edges", "program": "VASP 6.6.1, with our DFT code for the band edges and the permittivity, and pydefect 0.10.1 for the correction", "known_error": "Twenty-four acceptors' levels were 0.26 eV from measured ones on average, and mostly too deep; formation energies were 0.5 eV off for Schottky and Frenkel pairs, nearly all in halides, and a like calculation of neutral oxygen vacancies was 0.8 eV off."}, "notes": ["Only the nearest neighbours are listed, so longer bonds may be left out.", "The remaining notes are on the crystal's structure and ground state.", "r²SCAN+rVV10 puts Cu's and Ag's filled d levels too high, so such a compound's gap is typically 0.6 to 1.1 eV too narrow, and can close."], "caution": "Some of these results are doubtful; see the notes after them.", "values": {"stable_charges": null, "transition_levels": null, "formation_energy_with_fermi_level_at_valence_band_top_eV": null, "formation_energy_with_fermi_level_in_mid_gap_eV": null}, "structure": {"cell": {"a": 12.312, "b": 21.128, "c": 6.595}, "sites": [["Ag", "8b", 0.2194, 0.2375, -0.0183], ["C", "8b", 0.0303, 0.2167, 0.3424], ["C", "8b", 0.0992, 0.4238, 0.6109], ["C", "8b", 0.1241, 0.3623, 0.553], ["C", "8b", 0.1347, 0.496, 0.1491], ["C", "8b", 0.1598, 0.059, 0.7381], ["C", "8b", 0.1953, 0.3853, 0.078], ["C", "8b", 0.2208, 0.4485, 0.1238], ["N", "8b", 0.0396, 0.4782, 0.0889], ["N", "8b", 0.0504, 0.2548, 0.8632], ["N", "8b", 0.1759, 0.4669, 0.6461], ["N", "8b", 0.2277, 0.3428, 0.5415], ["H", "8b", 0.0153, 0.4383, 0.631], ["H", "8b", 0.0614, 0.3282, 0.5173], ["H", "8b", 0.1096, 0.0952, 0.6666], ["H", "8b", 0.1115, 0.3696, 0.0712], ["H", "8b", 0.1421, 0.059, 0.9008], ["H", "8b", 0.2457, 0.0695, 0.7204], ["S", "8b", 0.1403, 0.1741, 0.3028]], "relaxed_in": "r²SCAN+rVV10", "starting_structure": "a measured one from the Crystallography Open Database"}, "ground_state": {"method": "r²SCAN+rVV10", "program": "our DFT code", "energy_above_hull_meV_per_atom": 279, "magnetic_order": "none"}, "notes_on_the_results": {"notes": ["Charges from +1 to −1 were calculated, in a supercell of 152 atoms whose images lie 11.1 Å apart. There, at one mean-value k-point, away from Γ, VASP relaxed eleven defect structures with PBEsol, and then, with r²SCAN+rVV10, the best at each charge that the defect held. A relaxation stops, often at its first step in the second functional, once it is predicted to gain under 4 meV more in the first or 8 meV in the second, and that gain is counted. One that runs out of steps may have up to 50 meV left. The size correction (after Kumagai and Oba) uses a static permittivity taken as 4.1 to 5.2 by axis. In our DFT code's perturbation theory with r²SCAN a polar vibration is too near zero in frequency to fix the permittivity, and that vibration is taken as real and very soft. Of two sites it is on the one that is lowest at a charge of −1, by 0.51 eV in PBEsol. Its other charges were started only there, and on another site its levels may differ. Of the four sites that N has, only three were calculated.", "The band edges are HSE06's, by our DFT code, 2.6 eV apart. Aligned by the mean electrostatic potential, HSE06's valence-band top lies 0.50 eV below r²SCAN+rVV10's, and its conduction-band bottom 0.42 eV above r²SCAN+rVV10's, whose gap is 1.63 eV with the supercell's settings. Unless it is said below, a deep level stays put while those edges move, so its depth changes by that edge's shift.", "The defect's levels aren't settled, since at a charge of +1 a run didn't finish or didn't settle.", "The study goes on without counting those runs of the defect, so none of the numbers below is settled. As the Fermi level rises through the gap, the defect's charge goes from +1 to 0, then −1. (+1/0) lies 0.10 eV above the valence-band top and 2.46 eV below the conduction-band bottom. (0/−1) lies 2.06 eV above the valence-band top and 0.49 eV below the conduction-band bottom. A missing state could only deepen the acceptor level.", "At a charge of −1, it has 1 N at 1.69 Å and 1 C at 1.79 Å, where N had 1 C at 1.29 Å and 1 N at 1.34 Å, and lies 0.4 Å off the site. At a charge of 0, with one unpaired electron and 31% of the atoms' spin on one C, it has 1 N at 1.66 Å and 1 C at 1.88 Å, where N had 1 C at 1.29 Å and 1 N at 1.34 Å, and lies 0.7 Å off the site, and 2 H atoms have moved 0.8 to 0.9 Å away from the defect's site. At a charge of +1, it has 1 N at 1.62 Å and 1 C at 1.86 Å, where N had 1 C at 1.29 Å and 1 N at 1.34 Å, and lies 0.7 Å off the site, and 2 H atoms have moved 0.8 to 1.0 Å away from the defect's site.", "Formation energy, not settled: 4.71 eV with the Fermi level in mid-gap (4.61 eV at the valence-band top and 4.22 eV at the conduction-band bottom), with chemical potentials, counted from the elements at 0 K, of −3.20 eV for Si and −0.09 eV for N, in equilibrium with elemental C, solid C₃H₆N₆, solid (NH₄)₂S₅ from the Materials Project, solid (NH₄)₂S from OQMD and solid (NH₄)₂Si(NH₃)S₃·2NH₃ from the Materials Project. By these energies the crystal can't form from H₂ and N₂ at 1000 K and 1 bar (−0.71 eV for H and −1.03 eV for N), so, of the growths that its competing phases allow, the one that needs the least of those gases is taken, whether or not it is the best. These energies put the crystal 279 meV per atom above its competing phases of other formulas, so it is taken as level with them, which narrows the chemical potentials' range or fixes them.", "At a charge of −1 the defect can capture a hole from the valence-band top, which frees 2.06 eV. Its luminescence isn't settled, since its levels aren't, so these numbers are only for information. The atoms then move, by 9.0 amu^½ Å in mass-weighted distance, and give 0.47 eV to phonons, so the emission peaks at 1.59 eV. Of that relaxation, 0.12 eV is the correction for the cell's size, mostly for the ions' polarisation beyond it. The motion and its forces are only those within the cell. By the forces that set off that motion, the phonons' mean energy is 61 meV, and so the Huang–Rhys factor is 7.8. That makes the band 0.40 eV wide at half its height in the cold, and 0.44 eV at 300 K. The two states' parabolas cross 1.3 eV up, which is the classical barrier to capture without light. Any error in HSE06's gap passes into these energies.", "At a charge of +1 at least one starting structure didn't settle, or rearranged the whole cell, and is left out. It didn't settle on every site, so a lower one may have been missed. (+1/0) lies inside r²SCAN+rVV10's own valence band, and is in the gap only if it really stays put while that edge moves to HSE06's.", "The remaining notes are on the crystal's structure and ground state.", "Its volume ends 8% smaller and its cell's c ends 6% shorter than in the measured structure from which it began."]}, "run_times": {"this_property": ["Our DFT code, r²SCAN single point, 2 runs (76 atoms): 12 s (12 k-points) and 24 s (48 k-points) on 16 vCPUs (AMD EPYC).", "Our DFT code, r²SCAN single point with band energies, 3 runs (76 atoms): from 19 s (12 k-points, bands at 9 k-points) to 30 s (12 k-points, bands at 35 k-points) on 16 vCPUs, summing to 78 s.", "Our DFT code, HSE06 single point (76 atoms, 12 k-points): 3.8 min on 32 vCPUs (Intel Xeon).", "Our DFT code, r²SCAN DFPT Γ-point phonons, permittivity and Born charges with their ground state (76 atoms, 24 k-points, further k-points of its own for the field's response): 14 min on 16 vCPUs (Intel Xeon).", "pydefect, finite-size charge corrections, 9 runs: 2 to 4 s each on 4 vCPUs, summing to 26 s.", "Its runs, timed or not, include those on the perfect crystal, and any on an element, but not those behind its hull of competing phases."]}}